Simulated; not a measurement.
{"formula": "Tl", "space_group": "P6_3/mmc", "property": "relaxed structure and ground state", "method": {"name": "r²SCAN+rVV10", "program": "dft", "spin_orbit_shift_from": {"band gap": "r²SCAN+rVV10+SOC"}, "in_general": "The crystal is relaxed with density functional theory in a plane-wave PAW code, using r²SCAN+rVV10, with spin. That is r²SCAN, a meta-GGA functional, with the nonlocal rVV10 term for dispersion forces. DFT starts from a learned potential's guess (PET-MAD or PET-OMat) where that lies near the starting structure, and from the starting structure too where the guess goes far. A few collinear magnetic orders are tried wherever a moment survives, and the relaxation keeps the starting symmetry unless such an order lowers it. All this is at 0 K, for perfectly ordered crystals, without zero-point energy, spin–orbit coupling or a Hubbard U."}, "values": {"volume_Å3_per_atom": 29.03, "density_g_per_cm3": 11.69, "formation_energy_eV_per_atom": 0.0, "cohesive_energy_eV_per_atom": 2.35, "band_gap_eV": 0.0, "formation_energy_with_spin_orbit_eV_per_atom": 0.0, "band_gap_with_spin_orbit_eV": 0.0, "magnetic_order": "none"}, "structure": {"cell": {"a": 3.487, "c": 5.513}, "sites": [["Tl", "2c", "1/3", "2/3", 0.25]], "relaxed_in": "r²SCAN+rVV10", "starting_structure": "a measured one from the Crystallography Open Database", "before_relaxation": {"space_group": "P6_3/mmc", "cell": {"a": 3.456, "c": 5.525}, "sites": [["Tl", "2c", "1/3", "2/3", 0.25]]}}, "measured": ["Measured at 297 K: a = 3.456 Å and c = 5.525 Å (Wyckoff, Crystal Structures, volume 1, 1963; COD 9008519). The relaxed volume is 1.6% larger."], "notes_on_the_results": {"notes": ["Relaxed Tl: space group P6_3/mmc, 2 atoms in the primitive cell, 29.03 Å³ per atom, 11.69 g/cm³", "Neighbours: Tl has 12 Tl (6 at 3.41 and 6 at 3.49 Å) [anticuboctahedron].", "Formation energy: 0.000 eV per atom, from hcp Tl (space group P6_3/mmc).", "Magnetism: no moments survive from a start with parallel spins.", "Band gap (r²SCAN+rVV10): none, so it is a metal. The density of states at the Fermi level, averaged over about 0.1 eV, is 0.39 per eV per atom.", "In r²SCAN+rVV10 it is a metal with spin–orbit coupling and without it. The coupling lowers the density of states at the Fermi level by 0.01 per eV per atom, to 0.38.", "In r²SCAN+rVV10 the coupling hardly changes the formation energy."]}, "run_times": {"this_calculation": ["r²SCAN+rVV10 single point (2 atoms, 196 k-points, spin-polarised): 10 s on 4 vCPUs (AMD EPYC).", "r²SCAN+rVV10 relaxation (2 atoms, 1,764 k-points, 8 steps): 19 s on 4 vCPUs (AMD EPYC).", "r²SCAN+rVV10 relaxation (2 atoms, 4,332 k-points, 6 steps): 7 s on 16 vCPUs (AMD EPYC).", "r²SCAN+rVV10 single point with band energies (2 atoms, 847 k-points, bands at 300 k-points): 5 s on 4 vCPUs (AMD EPYC).", "r²SCAN+rVV10 single point with density of states (2 atoms, 3,179 k-points): 14 s on 4 vCPUs (AMD EPYC).", "r²SCAN+rVV10+SOC single point with density of states (2 atoms, 3,179 k-points): 17 s on 16 vCPUs (Intel Xeon).", "Together these used 9.6 vCPU-minutes."]}}